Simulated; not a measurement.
{"formula": "Na3Y3PdO8", "space_group": "R-3m", "property": "relaxed structure and formation energy", "method": {"name": "r²SCAN", "program": "dft", "known_error": "On oxides and halides in our tests, it missed measured formation enthalpies by 0.07 eV per atom and volumes by 1% on average. Its competing phases and elements may have used any of our builds. Put on one zero, their energies agreed within 0.13 meV per atom in nine of ten, but about one magnetic run in fifty ended in another state."}, "notes": ["A learned potential took the relaxation's first steps, and DFT finished it. No distortion of lower symmetry was looked for, except any that an order of spins or orbitals brings, so the crystal may be unstable against one.", "The hull is built from a list of measured and predicted phases of these elements, in the same method. Most of those were relaxed by a learned potential and then loosely by DFT, which in a few left the potential's cell as it was.", "In our tests the cohesive energies of 22 transition metals missed by 0.4 eV per atom on average, and a compound carries its elements' errors in proportion.", "A label such as O1 counts that element's sites, in the structure's order.", "Our list of phases has no other structure of this formula, so none was compared.", "In our tests on compounds of Rh, Ir, Pd, Pt or Au with oxygen or a halogen, the gap in r²SCAN was typically 30 to 50% narrower than HSE06's, which may itself be too wide."], "structure": {"cell": {"a": 6.651, "c": 16.343}, "sites": [["Na", "9d", 0.5, 0, 0.5], ["Y", "9e", 0.5, 0, 0], ["Pd", "3a", 0, 0, 0], ["O", "6c", 0, 0, 0.2631], ["O", "18h", 0.152, 0.848, 0.0676]], "relaxed_in": "r²SCAN", "before_relaxation": {"source": "a calculated one from the Alexandria database", "space_group": "R-3m", "cell": {"a": 6.717, "c": 16.654}, "sites": [["Na", "9d", 0.5, 0, 0.5], ["Y", "9e", 0.5, 0, 0], ["Pd", "3a", 0, 0, 0], ["O", "6c", 0, 0, 0.2636], ["O", "18h", 0.153, 0.847, 0.0675]]}}, "values": {"formation_energy_eV_per_atom": -2.537, "energy_above_hull_meV_per_atom": 68, "cohesive_energy_eV_per_atom": 5.37, "band_gap_eV": 1.87, "gap_is_direct": true, "least_direct_gap_eV": 1.87, "density_g_per_cm3": 4.54, "volume_Å3_per_atom": 13.91, "magnetic_order": "none", "dimensions_of_bonding": 3, "is_polar": false, "nearest_neighbours_Å": {"Pd–O": 2.07, "Y–O": 2.24, "Na–O": 2.45}, "neighbours": {"Na": "6 O (4 at 2.45 and 2 at 2.48 Å) [NaO₆ octahedron, angles 76 to 104°]", "Y": "6 O (2 at 2.24 and 4 at 2.29 Å) [YO₆ octahedron, angles 76 to 104°]", "Pd": "6 O at 2.07 Å [PdO₆ octahedron, angles 86 to 94°]", "O1": "3 Y at 2.24 Å and 3 Na at 2.48 Å", "O2": "1 Pd at 2.07 Å, 2 Y at 2.29 Å and 2 Na at 2.45 Å"}, "shortest_distances_of_other_pairs_Å": {"Na–Na": 3.33, "Y–Y": 3.33, "Y–Pd": 3.33, "Na–Y": 3.33, "Na–Pd": 3.33}, "lowest_mixture_of_other_formulas": [{"formula": "Na2PdO3", "space_group": "Fddd", "share_of_atoms": 0.4, "formation_energy_eV_per_atom": -1.252, "structure_is_by_analogy": true}, {"formula": "Y2O3", "space_group": "Ia-3", "share_of_atoms": 0.333, "formation_energy_eV_per_atom": -3.871, "structure_is_from": "the Materials Project"}, {"formula": "NaYO2", "space_group": "C2/c", "share_of_atoms": 0.267, "formation_energy_eV_per_atom": -3.053, "structure_is_from": "the Materials Project"}], "energy_above_that_mixture_meV_per_atom": 68}, "notes_on_the_results": {"notes": ["Through its 6 O, Na shares edges with 4 Na, 4 Y and 2 Pd, and corners with 6 Y. Through its 6 O, Y shares edges with 4 Na, 4 Y and 2 Pd, and corners with 6 Na. Through its 6 O, Pd shares edges with 6 Na and 6 Y.", "The formation energy is relative to bcc Na, hcp Y (ferromagnetic in r²SCAN, unlike the real metal; the moments lower that metal by about 40 meV per Y atom), fcc Pd (ferromagnetic in r²SCAN, unlike the real metal; the moments lower that metal by about 10 meV per Pd atom) and O₂ molecules.", "No moments survive from a start with parallel spins.", "The band gap is direct, at the zone-boundary point k = (0, 0.5, 1). Here k is in the reciprocal axes of the conventional cell."]}, "run_times": {"relaxation_and_ground_state": ["The learned potential PET-MAD, first guess at the structure, which DFT may not use (15 atoms): 14 s on 4 vCPUs (Intel Xeon).", "r²SCAN single point, 2 runs (15 atoms): 13 s (50 k-points, spin-polarised) and 16 s (6×6×6 k-mesh) on 4 vCPUs (Intel Xeon).", "r²SCAN relaxation (15 atoms, 50 k-points, 4 steps): 11 s on 4 vCPUs (Intel Xeon).", "r²SCAN single point with band energies, 2 runs (15 atoms, 50 k-points): 11 s (bands at 5 k-points) and 26 s (bands at 50 k-points) on 4 vCPUs (Intel Xeon).", "Together these used 6.1 vCPU-minutes."]}}